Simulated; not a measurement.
{"formula": "BaCa2Te3", "space_group": "P-3m1", "property": "Seebeck coefficient against doping and temperature", "of": {"carriers": "electrons"}, "method": {"name": "Boltzmann equation at a constant relaxation time, on HSE06's bands with spin–orbit coupling, as our own script fitted them to its levels and r²SCAN's", "program": "The DFT code and BoltzTraP2 26.3.1", "known_error": "In our only tests with gaps over 1 eV in r²SCAN, on three oxides and TiCoSb, whose gaps reach 2.2 eV, it fell short of all 14 measured coefficients, typically by a third. Our checks add no k-points between the lines that a note describes, so a value can occasionally be off by several times what they show, above all where many bands cross near an edge, as in a supercell."}, "notes": ["Each mass is that of one parabolic band with as many electrons and the same conductivity or Seebeck coefficient.", "The values without an axis are for grains of all orientations side by side.", "While one sign of carrier conducts, the coefficient depends on how the relaxation time changes with energy, and not on its length. The second set of values has scattering in proportion to the density of states, which in doped crystals missed measurements by more, nearly always falling short, and sometimes had the wrong sign.", "The highest power factor is sought among the dopings of 10¹⁷ to 10²¹ per cm³ that give the coefficient the carriers' own sign, and leave the Fermi level within 0.5 eV of the gap.", "Doping only moves the Fermi level in the static crystal's bands, which is crude at 10²¹ per cm³. Phonon drag and polarons are left out, and whether the crystal can be so doped or so heated isn't calculated.", "The remaining notes are on the crystal's structure and ground state.", "The gap in r²SCAN+rVV10 is typically 20 to 30% too narrow, by our tests.", "With spin–orbit coupling a gap in r²SCAN+rVV10 is usually too narrow, so it needn't be nearer the real one than the gap without."], "values": {"net_doping_per_cm3": [1e+18, 1e+19, 1e+20, 1e+21], "seebeck_coefficient_microvolt_per_K": {"300 K": [-482, -287, -115, -28], "600 K": [-572, -375, -187, -54], "900 K": [-625, -427, -235, -78]}, "seebeck_coefficient_with_scattering_by_density_of_states_microvolt_per_K": {"300 K": [-437, -243, -82, -12], "600 K": [-525, -328, -145, -26], "900 K": [-575, -378, -188, -44]}, "seebeck_coefficient_by_axis_microvolt_per_K": {"a": {"300 K": [-482, -287, -116, -29], "600 K": [-574, -376, -189, -58], "900 K": [-628, -430, -238, -85]}, "c": {"300 K": [-481, -286, -114, -25], "600 K": [-570, -373, -185, -45], "900 K": [-620, -422, -229, -62]}}, "conductivity_over_relaxation_time_1e18_per_ohm_m_s": {"300 K": [0.077, 0.77, 7.5, 64], "600 K": [0.074, 0.74, 7.3, 63], "900 K": [0.071, 0.71, 7.0, 61]}, "conductivity_over_relaxation_time_by_axis_1e18_per_ohm_m_s": {"a": {"300 K": [0.078, 0.77, 7.6, 67], "600 K": [0.075, 0.75, 7.4, 66], "900 K": [0.073, 0.73, 7.2, 65]}, "c": {"300 K": [0.076, 0.76, 7.4, 59], "600 K": [0.073, 0.73, 7.1, 57], "900 K": [0.069, 0.69, 6.7, 53]}}, "undoped_seebeck_coefficient_microvolt_per_K": {"900 K": -267}, "undoped_seebeck_coefficient_with_scattering_by_density_of_states_microvolt_per_K": {"900 K": -9}, "undoped_seebeck_coefficient_by_axis_microvolt_per_K": {"a": {"900 K": -290}, "c": {"900 K": -221}}, "undoped_conductivity_over_relaxation_time_1e18_per_ohm_m_s": {"900 K": 7.5e-05}, "undoped_conductivity_over_relaxation_time_by_axis_1e18_per_ohm_m_s": {"a": {"900 K": 7.6e-05}, "c": {"900 K": 7.5e-05}}, "undoped_carriers_of_each_sign_per_cm3": {"900 K": 640000000000000.0}, "fermi_level_above_the_conduction_band_bottom_eV": {"300 K": [-0.08, -0.02, 0.08, 0.36], "600 K": [-0.22, -0.09, 0.05, 0.36], "900 K": [-0.37, -0.19, 0.01, 0.34]}, "conductivity_mass_in_electron_masses": {"300 K": [0.36, 0.37, 0.37, 0.44], "600 K": [0.38, 0.38, 0.39, 0.45], "900 K": [0.39, 0.4, 0.4, 0.46]}, "seebeck_mass_in_electron_masses": {"300 K": [0.92, 0.92, 0.92, 0.92], "600 K": [0.92, 0.92, 0.93, 0.91], "900 K": [0.92, 0.92, 0.93, 0.9]}, "highest_power_factor_over_relaxation_time_1e10_W_per_m_K2_s": {"300 K": 10, "600 K": 27, "900 K": 47}, "doping_at_that_power_factor_per_cm3": {"300 K": 8e+19, "600 K": 2e+20, "900 K": 3e+20}, "seebeck_coefficient_at_that_power_factor_microvolt_per_K": {"300 K": -132, "600 K": -136, "900 K": -146}, "gap_of_these_bands_eV": 1.84}, "structure": {"cell": {"a": 4.638, "c": 11.419}, "sites": [["Ba", "1a", 0, 0, 0], ["Ca", "2d", "1/3", "2/3", 0.3439], ["Te", "1b", 0, 0, 0.5], ["Te", "2d", "1/3", "2/3", 0.8104]], "relaxed_in": "r²SCAN+rVV10", "starting_structure": "a calculated one from the Alexandria database"}, "ground_state": {"method": "r²SCAN+rVV10", "program": "dft", "energy_above_hull_meV_per_atom": 25, "magnetic_order": "none"}, "notes_on_the_results": {"notes": ["The bands are r²SCAN's, corrected by a fit to HSE06's own levels at 37 k-points. Near the edges the fit misses a point that is left out of it by about 1 meV, on average.", "The bands have a gap of 1.84 eV, against a gap of 1.53 eV in r²SCAN with spin–orbit coupling.", "Within 0.3 eV of their bottom, the conduction bands have minima at M (3 valleys). Valleys with a barrier of under 15 meV between them count as one. Where two bands cross, the interpolation can make the crossing look like a valley.", "The sums count the calculated bands' states within 1.2 eV of the band edges, with BoltzTraP2's limit on the Fermi function's argument (fd._FD_XMAX) set to 60. For the second set, our script finds the mean squared velocity at each energy in bins of 0.005 meV, on up to eight randomly shifted k-meshes.", "BoltzTraP2 interpolated the bands from 500 k-points that symmetry leaves distinct, and misses further points near the edges by about 1 meV. The crystal's lattice planes lie up to 11.4 Å apart, so each k-point near a band edge was put on a line of 12 across the zone, at right angles to those planes. As a check, the sums were repeated with lines of half as many, and with a Fourier series that is smoother from one line to the next, each time with other random shifts. That changes the given tables of Seebeck coefficients and conductivities by 3% or less, with a coefficient's size taken as at least 86 μV/K and at most 500.", "The undoped values hang on the gap, and the coefficient above all on the assumption that electrons and holes have the same relaxation time. At 900 K they hold only for a perfect crystal, since a real one's defects can outnumber so few carriers. At 300 and 600 K so few carriers cross the gap that they aren't given."]}, "run_times": {"this_property": ["r²SCAN single point, 2 runs (6 atoms): 5 s (50 k-points) and 10 s (243 k-points) on 4 vCPUs (AMD EPYC).", "r²SCAN single point with band energies, 2 runs (6 atoms, 50 k-points): 7 s (bands at 20 k-points) and 12 s (bands at 52 k-points) on 4 vCPUs (AMD EPYC).", "r²SCAN+SOC single point with band energies, 3 runs (6 atoms, 50 k-points): from 16 s (bands at 31 k-points) to 37 s (bands at 113 k-points) on 16 vCPUs (Intel Xeon), summing to 79 s.", "r²SCAN+SOC single point with band energies, 2 runs (6 atoms, 50 k-points): 22 s (bands at 7 k-points) and 25 s (bands at 6 k-points) on 4 vCPUs (Intel Xeon).", "Gaussian-process model of a hybrid's correction to the bands, 3 runs: 1 s each on 4 vCPUs (AMD EPYC), summing to 3 s.", "HSE06+SOC single point with band energies, 2 runs (6 atoms, 36 k-points, light settings): 2.5 min (bands at 12 k-points) and 2.9 min (bands at 18 k-points) on 16 vCPUs (Intel Xeon).", "r²SCAN+SOC single point with band energies, 2 runs (6 atoms, 50 k-points, bands at 150 k-points): 48 to 54 s each on 16 vCPUs (Intel Xeon).", "BoltzTraP2, band interpolation and Boltzmann transport, 3 runs (6 atoms, 7 bands): from 11 s to 11 s (both of those: 500 irreducible k-points) on 4 vCPUs (Intel Xeon), summing to 33 s.", "BoltzTraP2, band interpolation and search for valleys (6 atoms, 7 bands, 206 irreducible k-points): 4 s on 4 vCPUs (Intel Xeon).", "Together these used 2.4 vCPU-hours."]}}